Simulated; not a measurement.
{"formula": "Cs3GdO3", "space_group": "C2/m", "property": "Mössbauer parameters", "of": {"nucleus": "155Gd"}, "method": {"name": "r²SCAN+rVV10", "program": "dft", "known_error": "In our tests its isomer shifts missed 17 measured ones by 0.02 mm/s on average, of a range of 0.7."}, "notes": ["The parameters are for atoms at rest. Velocities are for the γ ray of 86.5 keV. The coupling is eQVzz, for the ground level's tabulated quadrupole moment Q of +1270 mb (Stone, IAEA, INDC(NDS)-0833, 2021).", "The isomer shift is against a source in SmPd₃, from the density at the nucleus by a straight line that is fitted to the measured shifts of 17 sites. Thirteen of those sites are in closely related silicides, and none is in an oxide. In our tests on three metals, Vzz was 0.4 to 1.6 times the measured one.", "Spin–orbit coupling is left out, which can move the gradients at and beside Gd. In our tests it moved some heavy elements' by next to nothing, and Bi's in Bi₂Se₃ by over half.", "The gradients are those of the magnetic state, whose order, uneven filling of the orbitals or slight distortion can give a site a gradient or an asymmetry that the structure's symmetry forbids.", "The remaining notes are on the crystal's structure and ground state.", "The gap in r²SCAN+rVV10 is typically 20 to 30% too narrow, by our tests.", "r²SCAN+rVV10 can choose the wrong magnetic order, or give one to a crystal that really has none."], "values": {"sites": {"Gd": {"isomer_shift_mm_per_s": 0.37, "quadrupole_coupling_mm_per_s": 11.4, "Vzz_1e21_V_per_m2": 25.9, "asymmetry": 0.46, "Vzz_axis": "at 90° to its shortest bond (to O)"}}}, "structure": {"cell": {"a": 7.951, "b": 12.556, "c": 7.562, "beta": 100.7}, "sites": [["Cs", "4g", 0, 0.2062, 0], ["Cs", "4h", 0, 0.262, 0.5], ["Cs", "4i", 0.357, 0, 0.1472], ["Gd", "4i", 0.1757, 0, 0.6532], ["O", "4i", 0.1035, 0, 0.3544], ["O", "8j", 0.1955, 0.3608, 0.2303]], "relaxed_in": "r²SCAN+rVV10", "starting_structure": "a calculated one, made by putting other elements into a structure from the Materials Project or the Crystallography Open Database and relaxing it with the learned potential PET-OMat"}, "ground_state": {"method": "r²SCAN+rVV10", "program": "dft", "energy_above_hull_meV_per_atom": 52, "magnetic_order": "antiferromagnetic"}, "notes_on_the_results": {"notes": ["No hyperfine field is given, since in our tests at Eu and Gd its contact part was 3 to 8 times the whole measured field.", "The remaining notes are on the crystal's structure and ground state.", "Another structure of this formula, one built by analogy in space group P2_1/c, lies 14 meV per atom below the crystal."]}, "run_times": {"this_property": ["r²SCAN+rVV10 single point with electric field gradients (14 atoms, 5×5×5 k-mesh, spin-polarised): 60 s on 16 vCPUs (Intel Xeon)."]}}